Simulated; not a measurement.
{"formula": "YMgRhCu", "space_group": "F-43m", "property": "optical response and colour of a metal", "method": {"name": "r²SCAN", "program": "dft", "known_error": "In our tests on 21 metals, its reflectance near 633 nm missed the measured one by 4 percentage points in the median, but by 19 to 28 in copper, TiN and AuAl₂, and in an earlier test by 38 in VN."}, "notes": ["The spectrum is that of independent particles, without local fields or spin–orbit coupling. The free electrons' damping isn't calculated, but taken as 0.1 eV. The transitions between bands are smeared by 0.1 eV, and their lifetimes, which would smooth peaks and dips, are left out.", "A reflectance is a flat surface's at normal incidence, and the colour is that of its mirror reflection in daylight. They and ε are means over polarisations. The film is free-standing and has that mean ε, and the sunlight is AM1.5G. The sphere is far smaller than the wavelength, and a value for a range is a mean over photon energy.", "r²SCAN puts the filled d bands of Cu too high, so any transitions from them begin too low, in a true metal by some tenths of an eV.", "The lowest plasmon is taken as the first energy at which ε₁ rises through zero with an ε₂ under 2, or under 5 if that zero is sharp. The strongest peak of energy loss can lie far higher. Over 8 eV ε₁ often grazes zero, so the plasmon can be many eV wide, and another zero could have counted. Its energy hasn't been tested against measurement."], "structure": {"cell": {"a": 6.593}, "sites": [["Y", "4a", 0, 0, 0], ["Mg", "4b", 0.5, 0.5, 0.5], ["Rh", "4c", 0.25, 0.25, 0.25], ["Cu", "4d", 0.75, 0.75, 0.75]], "relaxed_in": "r²SCAN", "starting_structure": "a calculated one from the Alexandria database"}, "values": {"unscreened_plasma_energy_of_free_electrons_eV": 5.67, "lowest_plasmon_eV": 12.53, "interband_onset_eV": null, "reflectance_percent": {"450 nm": 46, "550 nm": 51, "633 nm": 59, "650 nm": 62}, "permittivity_at_633_nm": {"ε1": -6.1, "ε2": 9.2}, "interband_ε2": {"0.5 eV": 108, "0.75 eV": 42, "1 eV": 21, "1.25 eV": 12, "1.5 eV": 9.4, "2 eV": 8.8, "3 eV": 8.3, "5 eV": 6.9}, "plasmonic_quality_−ε1/ε2_at_633_nm": 0.66, "colour_CIELAB": {"L*": 77, "a*": 1, "b*": 6, "C*": 6}, "sunlight_absorbed_by_an_opaque_piece_percent": 33, "daylight_through_a_10_nm_film_percent": 39, "absorption_of_a_small_sphere_in_water_um2_per_um3": {"400 to 700 nm": 27, "700 to 1350 nm": 5.6}, "mean_interband_ε2_from_800_to_2500_nm": 31}, "ground_state": {"method": "r²SCAN", "program": "dft", "energy_above_hull_meV_per_atom": 111, "magnetic_order": "none"}, "notes_on_the_results": {"notes": ["The mean ε₁ first rises through zero at 4.61 eV, but with an ε₂ of 5.4 that is too damped to count as a plasmon. The lowest zero that is sharp, or has little loss, is the plasmon at 12.53 eV.", "Up to 8 eV, the mean ε₂ of the transitions between bands has a local peak of 9.2 at 5.5 eV. It is already over 1 at 0.3 eV, the lowest energy that is looked at, so no onset is given. A clear window, in which it stays under 1 just above the plasmon, is looked for only where the plasmon lies under 5 eV.", "Between 0.5 and 5 eV, a small sphere of it in water absorbs with its most prominent peak at 4.48 eV, where its cross-section for each volume is 66 μm² per μm³ and ε is −0.54 + 5.8i. The sphere's plasmon needs ε₁ near −3.5 and a small ε₂."]}, "run_times": {"this_property": ["r²SCAN single point with independent-particle optics (4 atoms, 1,024 k-points, 62 bands, k·p interpolation between the k-points): 31 s on 4 vCPUs (AMD EPYC)."]}}